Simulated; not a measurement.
{"formula": "RbHgF4", "space_group": "C2/c", "property": "relaxed structure and formation energy", "method": {"name": "r²SCAN", "program": "dft", "known_error": "On oxides and halides in our tests, it missed measured formation enthalpies by 0.07 eV per atom and volumes by 1% on average. Its competing phases and elements may have used any of our builds. Put on one zero, their energies agreed within 0.13 meV per atom in nine of ten, but about one magnetic run in fifty ended in another state."}, "notes": ["The values with spin–orbit coupling rest on a further run, with no atom moved and the spins started along c. All the others leave it out.", "The hull is built from a list of measured and predicted phases of these elements, in the same method. Most of those were relaxed by a learned potential and then loosely by DFT, which in a few left the potential's cell as it was.", "A label such as F1 counts that element's sites, in the structure's order.", "The formation energy is relative to bcc Rb, solid Hg and F₂ molecules.", "Its gap is called direct or indirect in the zone of the magnetic cell, which is twice as large as the crystal's primitive cell and folds its bands.", "r²SCAN can choose the wrong magnetic order, or give one to a crystal that really has none."], "structure": {"cell": {"a": 8.021, "b": 11.026, "c": 6.202, "beta": 127.47}, "sites": [["Rb", "4e", 0, 0.1265, 0.25], ["Hg", "4e", 0, 0.6136, 0.25], ["F", "8f", 0.1721, 0.2579, 0.7256], ["F", "8f", 0.1904, 0.486, 0.2533]], "relaxed_in": "r²SCAN", "before_relaxation": {"source": "a calculated one from the Alexandria database", "space_group": "C2/c", "cell": {"a": 8.17, "b": 11.487, "c": 6.262, "beta": 126.6}, "sites": [["Rb", "4e", 0, 0.1297, 0.25], ["Hg", "4e", 0, 0.6053, 0.25], ["F", "8f", 0.1645, 0.2683, 0.7118], ["F", "8f", 0.1931, 0.4816, 0.2519]]}}, "values": {"formation_energy_eV_per_atom": -1.916, "energy_above_hull_meV_per_atom": 8, "cohesive_energy_eV_per_atom": 2.7, "band_gap_eV": 1.0, "gap_is_direct": true, "least_direct_gap_eV": 1.0, "density_g_per_cm3": 5.52, "volume_Å3_per_atom": 18.14, "magnetic_order": "antiferromagnetic", "kind_of_order_is_decided_in_this_method": true, "net_moment_μB_per_formula_unit": 0.0, "formation_energy_with_spin_orbit_eV_per_atom": -1.924, "band_gap_with_spin_orbit_eV": 0.97, "dimensions_of_bonding": 3, "is_polar": false, "nearest_neighbours_Å": {"Hg–F": 2.05, "Rb–F": 2.78}, "neighbours": {"Rb": "8 F at 2.78 to 2.94 Å", "Hg": "6 F (2 at 2.05, 2 at 2.07 and 2 at 2.74 Å) [HgF₄ square, angles 87 to 94°; 2 more F at 3.10 Å]", "F1": "1 Hg at 2.05 Å and 2 Rb at 2.78 and 2.84 Å", "F2": "2 Hg at 2.07 and 2.74 Å and 2 Rb at 2.81 and 2.94 Å"}, "shortest_distances_of_other_pairs_Å": {"Hg–Hg": 3.99}, "lowest_mixture_of_other_formulas": [{"formula": "Rb2HgF6", "space_group": "P-3m1", "share_of_atoms": 0.75, "formation_energy_eV_per_atom": -2.011, "structure_is_from": "OQMD"}, {"formula": "HgF2", "space_group": "Fm-3m", "share_of_atoms": 0.25, "formation_energy_eV_per_atom": -1.614, "structure_is_from": "the Materials Project"}], "energy_above_that_mixture_meV_per_atom": -4}, "notes_on_the_results": {"notes": ["DFT reaches this structure both by itself and after a learned potential has taken the relaxation's first steps. No distortion of lower symmetry was looked for, except any that an order of spins or orbitals brings, so the crystal may be unstable against one.", "Through its 6 F, Hg shares edges with 2 Hg. That count leaves out Rb.", "The crystal lies 8 meV per atom above another structure of this formula, one from Alexandria in space group C2/c too but with its atoms arranged differently. That structure has a formation energy of −1.924 eV per atom and 18.4 Å³ per atom, and is listed with 12 atoms in its primitive cell. On its own mesh of k-points, that structure's gap is 0.9 eV in r²SCAN (a full calculation may find another magnetic order, and a gap that differs by about 1 eV).", "At its size, the gap in r²SCAN is typically 20 to 40% too narrow, by our tests, and can be under half the real one."]}, "run_times": {"relaxation_and_ground_state": ["The learned potential PET-MAD, first guess at the structure, which DFT may not use (12 atoms): 15 s on 4 vCPUs (AMD EPYC).", "r²SCAN single point, 6 runs (12 atoms): from 9 s (60 k-points, light settings) to 24 s (60 k-points, spin-polarised, light settings) on 4 vCPUs (Intel Xeon), summing to 1.7 min.", "r²SCAN single point, 12 runs (spin-polarised): from 9 s to 21 s (both of those: 24 atoms, 32 k-points, light settings) on 16 vCPUs (Intel Xeon), summing to 3.0 min.", "r²SCAN relaxation, 2 runs (12 atoms, spin-polarised): 13 s (36 k-points, 6 steps) and 41 s (90 k-points, 9 steps) on 16 vCPUs (Intel Xeon).", "r²SCAN single point with band energies, 3 runs (24 atoms, spin-polarised): from 17 s (20 k-points, bands at 14 k-points) to 52 s (84 k-points, bands at 80 k-points) on 16 vCPUs (Intel Xeon), summing to 1.8 min.", "r²SCAN+SOC single point with band energies (24 atoms, 20 k-points, bands at 14 k-points): 54 s on 16 vCPUs (Intel Xeon).", "Together these used 1.9 vCPU-hours."]}}